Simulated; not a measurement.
{"formula": "Sn2Se3S", "space_group": "P-1", "property": "surface energy and band edges", "of": {"face": "(-1 1 1)", "termination": "Se, with S at 0.12 Å beneath it as cut"}, "method": {"name": "r²SCAN+rVV10 on a slab, with HSE06 for the band edges that are marked so", "program": "dft", "known_error": "In our tests on ten faces, ionisation energies were on average 0.4 eV off in HSE06 and 0.8 in r²SCAN, and up to 1.1 and 1.7 too low (MgO), and seven faces' affinities 0.3 and 0.4 eV off on average, and up to 0.9 and 1.2; the surface energy is untested."}, "notes": ["Layers, chains or molecules can stay where the learned potential left them, with forces under the limit, so the outer atoms' moves are unsure.", "The cut breaks 5.3 Sn–Se (2.70 to 2.71 Å) bonds per nm², for the two new faces together.", "The slab is bare and stoichiometric. A learned potential (PET-OMat) chose its cut and starting positions, from which r²SCAN+rVV10 relaxed it, with its middle held. A reconstruction may have been missed.", "The values leave out spin–orbit coupling."], "caution": "The crystal's structure or ground state is in some doubt; see the notes after the results.", "structure": {"cell": {"a": 6.661, "b": 7.566, "c": 7.566, "alpha": 60.01, "beta": 73.25, "gamma": 89.72}, "sites": [["Sn", "2i", 0.0006, 0.0001, 0.2527], ["Sn", "2i", 0.001, 0.502, 0.7486], ["Se", "2i", 0.251, 0.8739, 0.9988], ["Se", "2i", 0.2525, 0.3744, 0.4983], ["Se", "2i", 0.2526, 0.3753, 0.9988], ["S", "2i", 0.2273, 0.8705, 0.5073]], "relaxed_in": "r²SCAN+rVV10", "starting_structure": "a calculated one from the Open Quantum Materials Database", "slab": {"atoms": 60, "thickness_A": 20.8, "surface_cell": {"a": 7.57, "b": 10.1, "gamma": 79.2}}}, "values": {"surface_energy_J_per_m2": 0.35, "ionisation_energy_eV": 6.29, "electron_affinity_eV": 5.58, "ionisation_energy_hse06_eV": 6.52, "electron_affinity_hse06_eV": 5.41, "gap_at_face_eV": 0.71, "tensile_surface_stress_averaged_over_directions_N_per_m": 0.5, "outer_atoms_move_out_from_slab_middle_A": {"Se": -0.05}}, "ground_state": {"method": "r²SCAN+rVV10", "program": "dft", "energy_above_hull_meV_per_atom": 10, "magnetic_order": "none"}, "notes_on_the_results": {"notes": ["Another cut of this face gives 0.36 J/m².", "The remaining notes are on the crystal's structure and ground state.", "At its size, the gap in r²SCAN+rVV10 is typically 20 to 40% too narrow, by our tests, and can be under half the real one."]}, "run_times": {"this_property": ["The learned potential PET-OMat, first guess at the structure, which DFT may not use (12 atoms): 14 s on 4 vCPUs (AMD EPYC).", "The learned potential PET-OMat, screening and relaxations of candidate slabs, 3 runs (at most 128 atoms): from 55 s (1 face) to 3.7 min (14 faces) on 16 vCPUs (AMD EPYC), summing to 6.0 min.", "r²SCAN+rVV10 relaxation in a fixed cell, 10 runs (cell with vacuum): from 19 s (24 atoms, 9 k-points, 4 steps) to 87 s (60 atoms, 6 k-points, 6 steps) on 16 vCPUs (AMD EPYC), summing to 9.3 min.", "r²SCAN+rVV10 single point, 18 runs: from 10 s (12 atoms, 96 k-points) to 74 s (60 atoms, 12 k-points, cell with vacuum) on 16 vCPUs (AMD EPYC), summing to 9.5 min.", "r²SCAN+rVV10 single point with band energies, 6 runs: from 8 s (12 atoms, 64 k-points, bands at 1 k-point) to 2.0 min (60 atoms, 12 k-points, bands at 17 k-points, cell with vacuum) on 16 vCPUs (AMD EPYC), summing to 8.5 min.", "r²SCAN+rVV10 single point with band energies (12 atoms, 48 k-points, bands at 1 k-point): 16 s on 4 vCPUs (AMD EPYC).", "HSE06 single point with band energies (12 atoms, 48 k-points, bands at 4 k-points): 35 s on 32 vCPUs (AMD EPYC).", "HSE06 single point, 5 runs (cell with vacuum): from 82 s (24 atoms, 9 k-points) to 3.4 min (36 atoms, 6 k-points) on 16 vCPUs (AMD EPYC), summing to 12 min.", "Together these used 12 vCPU-hours.", "These runs were for 5 cuts of its faces together."]}}